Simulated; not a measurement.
{"material": "C49-TiSi₂ on GaAs(001)", "family": "semiconductors under one contact", "design": {"semiconductor": "GaAs", "face": "(001)", "contact": "C49-TiSi2"}, "name": "C49-TiSi₂ on GaAs(001)", "semiconductor": "GaAs", "semiconductor_face": "(001)", "contact": "C49-TiSi2", "contact_structure": "C49", "contact_space_group": "Cmcm", "spin": "none, so any magnetic order is left out", "terminating_element": null, "segregated_element": null, "method": "Periodic cells of alternating semiconductor and contact, each with two interfaces and its own orientation of the contact, which takes the strain. The learned potential PET-MAD chose each cell's endings and arrangement. Our DFT code then relaxed all but the semiconductor's middle in r²SCAN (PAW, 480 eV). A barrier joins r²SCAN's Fermi level to the bulk's HSE06 band edges through the electrostatic potential in that middle, with spin–orbit coupling in the valence edge. It and the interface energy are means of the cell's two interfaces. The interface energy is against the bulk semiconductor and the strained contact, whose strain energy is the learned potential's, at the chemical potentials given, and against the pure element for any added atoms. A relaxation has settled once its forces are under 0.12 eV/Å and the next step promises under 0.03 eV, or once they are under 0.35 eV/Å and two steps have gained under 0.03 eV.", "check_against_measurements": {"summary": "The calculated electron barriers were compared with 84 published values, for cleanly laid metals and a few silicides on 16 semiconductors, and their difference between two semiconductors under one contact was 0.42 eV off (root mean square), or 0.38 eV without two partly finished cases. Diamond, SiC, GaN and ZnO were then set aside, as their barriers had been 0.6 to 1.2 eV off in separate checks of changing the contact, and on the other eleven it was 0.30 eV off, against 0.58 eV for predicting none, with barriers that were 0.16 eV too low on average, and nearly 0.4 eV on ZnS, ZnTe and CdTe. The difference between two contacts on one III–V crystal was worse than predicting none, and so was that between two nitrides or other such compounds on Si or Ge. On Ge, counting a later comparison, six of the seven contacts that were calculated under 0.35 eV measure 0.49 to 0.60. The ordered alloys, InAs, GaSb, AlSb, AlP, BP, BAs, BeTe, CdSe, the polar faces of CdS, compound contacts on any of these but Si and Ge, hole barriers, interface energies and the effect of changing the face are unchecked.", "properties": {"electron barrier": {"bar": "missed, with an error in a change of 0.42 eV, against a bar of 0.40 and 1.50 for predicting no change, once two partly finished cases are counted", "least_change_taken_as_resolved": "0.45 eV"}}, "failed": {"a barrier's change between two contacts on one III–V crystal": "an error in a change of 0.22 eV, against a bar of 0.40 and 0.17 for predicting no change", "a barrier's change between two nitrides or other such compounds on Si or Ge": "an error in a change of 0.36 eV, against a bar of 0.40 and 0.26 for predicting no change"}}, "notes": ["arsenic's chemical potential is against its layers as r²SCAN relaxed them, which lie much further apart than in grey arsenic", "every interface is clean and at 0 K; the search lets the outer 3 to 4 Å of each crystal mix, which for a reactive metal can take up most or all of the contact, as that may be only 11 Å thick", "the search is short and can miss the lowest arrangement, and the barriers have no image lowering or band bending", "the k-mesh is shifted to leave out the zone's centre, so states at a band's very edge aren't sampled; a negative barrier means that the Fermi level lies in the band, and its size is rough", "VASP supplied the band edges' small steps from the k-mesh to the true extrema, and the spin–orbit shift"], "caution": "Some of these results are doubtful; see the notes after them.", "electron_barrier_eV": 0.82, "hole_barrier_eV": 0.41, "hse06_band_gap_eV": 1.23, "interface_energy_J_per_m2": 0.45, "values_are": "means over the cells", "cells_without_a_result": 0, "barrier_standard_error_eV": 0.14, "barrier_standard_error_is": "from the 0.14 eV by which such a contact's cells usually scatter", "chemical_potentials_against_the_elements_eV": {"Ga": -0.45, "As": -0.45, "Ti": -0.83, "Si": -0.41}, "cells": [{"contact_face": "(010)", "contact_strains_percent": [1.7, 0.6], "area_angstrom2": 64.3, "formula": "As38Ga32Si51Ti30", "electron_barrier_eV": 0.82, "hole_barrier_eV": 0.41, "interface_energy_J_per_m2": 0.45, "k_mesh": [4, 4, 1], "largest_force_eV_per_angstrom": 0.052, "relaxation_settled": true, "thickest_mixed_layer_angstrom": 1.5, "contact_atoms": 81, "contact_atoms_over_3.6_angstrom_from_the_semiconductors": 50, "structure_from_the_learned_potential": {"lattice_angstrom": [[8.019, 0.0, 0.0], [0.0, 8.019, 0.0], [-3.204, 2.403, 43.273]], "species": ["Si", "Si", "Si", "Si", "Si", "Si", "Si", "Si", "Si", "Si", "Ti", "Ti", "Ti", "Ti", "Ti", "As", "As", "As", "As", "As", "Ga", "Ga", "Ga", "Ga", "As", "As", "As", "As", "Ga", "Ga", "Ga", "Ga", "As", "As", "As", "As", "Ga", "Ga", "Ga", "Ga", "As", "As", "As", "As", "Ga", "Ga", "Ga", "Ga", "As", "As", "As", "As", "Ga", "Ga", "Ga", "Ga", "As", "As", "As", "As", "Ga", "Ga", "Ga", "Ga", "As", "As", "As", "As", "Ga", "Ga", "Ga", "Ga", "As", "As", "As", "As", "Ga", "Ga", "Ga", "Ga", "Si", "As", "As", "As", "As", "As", "Ti", "Ti", "Ti", "Ti", "Ti", "Si", "Si", "Si", "Si", "Si", "Si", "Si", "Si", "Si", "Si", "Ti", "Ti", "Ti", "Ti", "Ti", "Si", "Si", "Si", "Si", "Si", "Si", "Si", "Si", "Si", "Si", "Ti", "Ti", "Ti", "Ti", "Ti", "Si", "Si", "Si", "Si", "Si", "Si", "Si", "Si", "Si", "Si", "Ti", "Ti", "Ti", "Ti", "Ti", "Si", "Si", "Si", "Si", "Si", "Si", "Si", "Si", "Si", "Si", "Ti", "Ti", "Ti", "Ti", "Ti"], "cartesian_positions_angstrom": [[-0.002, 6.014, -14.798], [4.808, 4.41, -14.781], [3.208, 7.617, -14.781], [6.413, 1.195, -14.767], [1.603, 2.813, -14.766], [7.226, 3.6, -14.768], [0.789, 0.406, -14.767], [4.008, 2.003, -14.762], [2.409, 5.22, -14.762], [5.607, 6.805, -14.761], [6.432, 5.178, -12.804], [1.591, 6.841, -12.802], [3.203, 3.62, -12.779], [4.818, 0.382, -12.779], [-0.0, 2.002, -12.732], [2.425, 1.241, -11.922], [5.594, 2.76, -11.919], [7.225, 7.496, -11.906], [0.796, 4.525, -11.902], [4.01, 6.007, -11.631], [2.057, 5.765, -9.992], [5.966, 6.254, -9.994], [6.713, 2.144, -9.807], [1.309, 1.855, -9.806], [1.879, 7.838, -8.55], [6.146, 4.181, -8.551], [5.945, 0.154, -8.506], [2.077, 3.847, -8.506], [4.112, 3.988, -7.128], [3.91, 0.016, -7.127], [7.951, 7.96, -7.071], [0.072, 4.063, -7.072], [4.011, 6.012, -5.706], [4.01, 2.002, -5.682], [8.02, 6.011, -5.62], [8.02, 2.002, -5.694], [6.015, 2.005, -4.253], [6.015, 6.015, -4.253], [2.005, 2.005, -4.253], [2.005, 6.015, -4.253], [6.015, 4.01, -2.835], [6.015, 0.0, -2.835], [2.005, 4.01, -2.835], [2.005, 0.0, -2.835], [0.0, 0.0, -1.418], [0.0, 4.01, -1.418], [4.01, 0.0, -1.418], [4.01, 4.01, -1.418], [0.0, 2.005, 0.0], [0.0, 6.015, 0.0], [4.01, 2.005, 0.0], [4.01, 6.015, 0.0], [2.005, 6.015, 1.418], [2.005, 2.005, 1.418], [6.015, 6.015, 1.418], [6.015, 2.005, 1.418], [2.005, 0.0, 2.835], [2.005, 4.01, 2.835], [6.015, 0.0, 2.835], [6.015, 4.01, 2.835], [4.01, 4.01, 4.253], [4.01, 0.0, 4.253], [8.019, 4.01, 4.253], [8.019, 0.0, 4.253], [4.008, 6.014, 5.634], [4.009, 2.005, 5.705], [8.02, 6.014, 5.71], [8.017, 2.005, 5.648], [5.952, 6.053, 7.093], [2.066, 5.981, 7.096], [1.954, 2.036, 7.102], [6.062, 1.981, 7.105], [2.088, 8.009, 8.454], [5.923, 4.026, 8.456], [5.987, 8.01, 8.599], [2.027, 4.022, 8.602], [7.907, 4.221, 9.837], [0.104, 7.807, 9.838], [3.964, 0.685, 9.926], [4.048, 3.323, 9.929], [0.004, 2.004, 10.829], [0.0, 6.011, 11.708], [3.28, 7.632, 12.084], [4.745, 4.39, 12.085], [1.645, 2.799, 12.303], [6.381, 1.204, 12.308], [5.625, 6.771, 12.992], [2.394, 5.253, 12.992], [7.166, 3.609, 13.037], [0.851, 0.396, 13.039], [4.009, 2.001, 13.052], [6.413, 5.213, 15.0], [1.608, 6.812, 15.0], [4.009, 6.011, 15.005], [0.79, 4.421, 15.006], [7.228, 7.599, 15.007], [3.199, 3.62, 15.015], [4.822, 0.385, 15.015], [0.0, 2.003, 15.022], [2.414, 1.199, 15.051], [5.603, 2.802, 15.051], [0.0, 6.009, 17.008], [3.216, 7.604, 17.006], [1.6, 2.812, 17.001], [6.42, 1.188, 17.0], [4.804, 4.414, 17.006], [2.402, 5.209, 17.601], [5.618, 6.81, 17.601], [4.01, 2.0, 17.596], [0.807, 0.398, 17.594], [7.212, 3.602, 17.594], [1.605, 6.813, 19.178], [4.814, 0.396, 19.176], [3.208, 3.603, 19.176], [0.001, 1.999, 19.173], [6.417, 5.206, 19.178], [4.011, 6.01, 19.78], [7.22, 7.614, 19.779], [5.615, 2.801, 19.777], [2.408, 1.199, 19.777], [0.803, 4.406, 19.779], [3.209, 7.616, 21.746], [6.417, 1.2, 21.747], [4.813, 4.408, 21.746], [1.605, 2.804, 21.747], [0.001, 6.012, 21.746], [2.406, 5.208, 21.773], [5.614, 6.812, 21.773], [4.011, 2.001, 21.773], [0.803, 0.397, 21.773], [7.218, 3.604, 21.772], [1.606, 6.809, 23.74], [4.813, 0.394, 23.74], [3.208, 3.602, 23.74], [0.001, 1.999, 23.741], [6.418, 5.206, 23.74], [4.011, 6.008, 24.349], [7.219, 7.612, 24.352], [5.615, 2.8, 24.349], [2.407, 1.196, 24.352], [0.803, 4.404, 24.352], [3.212, 7.61, 25.93], [6.416, 1.198, 25.93], [4.814, 4.404, 25.926], [1.604, 2.8, 25.931], [0.005, 6.008, 25.93], [5.621, 6.808, 26.51], [0.804, 0.395, 26.504], [7.216, 3.608, 26.52], [4.007, 2.001, 26.51], [2.412, 5.201, 26.52]]}, "structure_relaxed_in_r2scan": {"lattice_angstrom": [[8.019, 0.0, 0.0], [0.0, 8.019, 0.0], [-3.205, 2.402, 43.261]], "species": ["Si", "Si", "Si", "Si", "Si", "Si", "Si", "Si", "Si", "Si", "Ti", "Ti", "Ti", "Ti", "Ti", "As", "As", "As", "As", "As", "Ga", "Ga", "Ga", "Ga", "As", "As", "As", "As", "Ga", "Ga", "Ga", "Ga", "As", "As", "As", "As", "Ga", "Ga", "Ga", "Ga", "As", "As", "As", "As", "Ga", "Ga", "Ga", "Ga", "As", "As", "As", "As", "Ga", "Ga", "Ga", "Ga", "As", "As", "As", "As", "Ga", "Ga", "Ga", "Ga", "As", "As", "As", "As", "Ga", "Ga", "Ga", "Ga", "As", "As", "As", "As", "Ga", "Ga", "Ga", "Ga", "Si", "As", "As", "As", "As", "As", "Ti", "Ti", "Ti", "Ti", "Ti", "Si", "Si", "Si", "Si", "Si", "Si", "Si", "Si", "Si", "Si", "Ti", "Ti", "Ti", "Ti", "Ti", "Si", "Si", "Si", "Si", "Si", "Si", "Si", "Si", "Si", "Si", "Ti", "Ti", "Ti", "Ti", "Ti", "Si", "Si", "Si", "Si", "Si", "Si", "Si", "Si", "Si", "Si", "Ti", "Ti", "Ti", "Ti", "Ti", "Si", "Si", "Si", "Si", "Si", "Si", "Si", "Si", "Si", "Si", "Ti", "Ti", "Ti", "Ti", "Ti"], "cartesian_positions_angstrom": [[-0.001, 6.012, -14.805], [4.806, 4.408, -14.79], [3.212, 7.615, -14.79], [6.409, 1.196, -14.777], [1.609, 2.809, -14.777], [7.224, 3.596, -14.775], [0.794, 0.408, -14.775], [4.009, 2.002, -14.782], [2.412, 5.222, -14.773], [5.606, 6.802, -14.773], [6.451, 5.179, -12.838], [1.568, 6.844, -12.837], [3.226, 3.604, -12.809], [4.793, 0.399, -12.809], [-0.0, 2.001, -12.759], [2.404, 1.266, -11.923], [5.616, 2.737, -11.924], [7.184, 7.489, -11.926], [0.836, 4.534, -11.927], [4.009, 6.011, -11.623], [2.06, 5.782, -9.988], [5.96, 6.242, -9.989], [6.718, 2.15, -9.82], [1.302, 1.855, -9.82], [1.876, 7.843, -8.534], [6.144, 4.182, -8.535], [5.945, 0.154, -8.507], [2.075, 3.851, -8.507], [4.104, 3.988, -7.126], [3.916, 0.019, -7.126], [7.942, 7.954, -7.067], [0.078, 4.072, -7.067], [4.01, 6.014, -5.706], [4.01, 2.004, -5.677], [8.02, 6.013, -5.614], [8.02, 2.004, -5.701], [6.015, 2.005, -4.253], [6.015, 6.015, -4.253], [2.005, 2.005, -4.253], [2.005, 6.015, -4.253], [6.015, 4.01, -2.835], [6.015, 0.0, -2.835], [2.005, 4.01, -2.835], [2.005, 0.0, -2.835], [0.0, 0.0, -1.418], [0.0, 4.01, -1.418], [4.01, 0.0, -1.418], [4.01, 4.01, -1.418], [0.0, 2.005, 0.0], [0.0, 6.015, 0.0], [4.01, 2.005, 0.0], [4.01, 6.015, 0.0], [2.005, 6.015, 1.418], [2.005, 2.005, 1.418], [6.015, 6.015, 1.418], [6.015, 2.005, 1.418], [2.005, 0.0, 2.835], [2.005, 4.01, 2.835], [6.015, 0.0, 2.835], [6.015, 4.01, 2.835], [4.01, 4.01, 4.253], [4.01, 0.0, 4.253], [8.019, 4.01, 4.253], [8.019, 0.0, 4.253], [4.009, 6.014, 5.623], [4.009, 2.005, 5.702], [8.02, 6.014, 5.705], [8.019, 2.005, 5.647], [5.953, 6.044, 7.08], [2.066, 5.983, 7.081], [1.955, 2.04, 7.1], [6.063, 1.968, 7.1], [2.074, 8.007, 8.445], [5.943, 4.02, 8.445], [5.958, 7.992, 8.588], [2.06, 4.034, 8.589], [7.938, 4.21, 9.819], [0.079, 7.815, 9.818], [3.938, 0.69, 9.943], [4.08, 3.313, 9.943], [0.001, 2.002, 10.84], [0.0, 6.012, 11.677], [3.284, 7.645, 12.101], [4.737, 4.375, 12.101], [1.624, 2.812, 12.346], [6.399, 1.188, 12.347], [5.61, 6.779, 13.022], [2.412, 5.24, 13.022], [7.139, 3.572, 13.085], [0.882, 0.427, 13.087], [4.011, 2.0, 13.127], [6.41, 5.216, 15.017], [1.612, 6.802, 15.017], [4.011, 6.009, 15.033], [0.783, 4.419, 15.023], [7.238, 7.598, 15.024], [3.204, 3.606, 15.044], [4.818, 0.393, 15.043], [0.001, 2.0, 15.045], [2.418, 1.186, 15.078], [5.604, 2.812, 15.078], [0.001, 6.009, 17.047], [3.215, 7.602, 17.052], [1.6, 2.81, 17.042], [6.422, 1.189, 17.042], [4.807, 4.416, 17.052], [2.404, 5.207, 17.608], [5.619, 6.81, 17.608], [4.011, 1.999, 17.611], [0.806, 0.395, 17.604], [7.216, 3.602, 17.605], [1.606, 6.812, 19.191], [4.816, 0.395, 19.191], [3.206, 3.603, 19.192], [0.002, 1.999, 19.188], [6.416, 5.205, 19.191], [4.012, 6.009, 19.777], [7.22, 7.611, 19.776], [5.615, 2.801, 19.774], [2.408, 1.195, 19.775], [0.802, 4.406, 19.777], [3.211, 7.611, 21.755], [6.418, 1.196, 21.754], [4.812, 4.405, 21.752], [1.605, 2.8, 21.754], [0.002, 6.008, 21.754], [2.407, 5.207, 21.765], [5.617, 6.81, 21.765], [4.011, 1.998, 21.764], [0.805, 0.395, 21.764], [7.218, 3.602, 21.764], [1.605, 6.81, 23.741], [4.813, 0.394, 23.742], [3.211, 3.601, 23.739], [0.002, 1.998, 23.74], [6.416, 5.207, 23.74], [4.011, 6.009, 24.328], [7.219, 7.609, 24.332], [5.616, 2.799, 24.328], [2.408, 1.198, 24.332], [0.804, 4.404, 24.331], [3.211, 7.612, 25.916], [6.415, 1.195, 25.917], [4.814, 4.404, 25.91], [1.605, 2.801, 25.918], [0.003, 6.006, 25.917], [5.617, 6.802, 26.47], [0.804, 0.394, 26.46], [7.216, 3.604, 26.468], [4.01, 2.005, 26.47], [2.411, 5.202, 26.468]]}}], "notes_on_the_results": {"notes": ["in cell 1 the two interfaces together are rich in the semiconductor's anions, as the search could choose among a face's endings and add atoms; a real contact with fewer to draw on could have another barrier", "the chemical potentials given are in the middle of the range that the two crystals allow; the search could add or remove atoms at those, as if from a reservoir, and the interface energy includes what that gained; had the two crystals been their only source, with pure elements left over, the same cells would give about 1.2 J/m², or less if those elements reacted in turn", "in its cell the two crystals have mixed, so the interface isn't abrupt: the barrier there is that of the mixed layer found, and not of the contact's own crystal and face, and the interface energy includes the heat of that reaction, as far as this thin cell and short search let it go", "the calculated gap is 0.2 to 0.4 eV narrower than the measured one"]}, "run_times": ["structure search with the learned potential PET-MAD (151 atoms): 807 s on 16 vCPUs (AMD EPYC).", "r²SCAN relaxation in our DFT code (151 atoms): 335 s on 16 vCPUs (Intel Xeon).", "r²SCAN single point in our DFT code (151 atoms): 834 s on 16 vCPUs (AMD EPYC)."]}